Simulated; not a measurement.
{"formula": "VCr", "space_group": "Pm-3m", "property": "plasma frequency and Fermi velocity", "method": {"name": "r²SCAN", "program": "The DFT code and BoltzTraP2 26.3.1", "known_error": "In our tests on 28 metals, its plasma frequencies missed the measured ones by 13% in the median and were mostly too high, most of all in the magnets Fe and FeSn, at 1.7 and 2.6 times the measured."}, "notes": ["BoltzTraP2 interpolated the bands from 280 irreducible k-points. The sums over the Fermi surface are at 300 K, without spin–orbit coupling. The plasma frequency is Drude's, unscreened. All electrons are taken to have one mean free path λ, which isn't calculated. Correlations that make electrons heavier are left out.", "These are the figures of the magnetic order that is given, and can change much with that order.", "The remaining notes are on the crystal's structure and ground state.", "r²SCAN puts the magnetic metals Cr, Fe and Co too low in energy beside many of their compounds, so one that has been made can seem unstable, most of all where that element is among its competing phases.", "r²SCAN can give a metal moments that are too large, or that the real one lacks, and can choose the wrong order."], "structure": {"cell": {"a": 2.943}, "sites": [["V", "1a", 0, 0, 0], ["Cr", "1b", 0.5, 0.5, 0.5]], "relaxed_in": "r²SCAN", "starting_structure": "a calculated one from the Open Quantum Materials Database"}, "values": {"plasma_frequency_eV": 6.53, "rms_fermi_velocity_1e5_m_per_s": 4.69, "resistivity_times_mean_free_path_1e-16_ohm_m2": 5.83, "spin_polarisation_of_current_percent": -40}, "ground_state": {"method": "r²SCAN", "program": "dft", "energy_above_hull_meV_per_atom": 29, "magnetic_order": "ferrimagnetic"}, "notes_on_the_results": {"notes": ["The mean plasma frequency is 3.58 eV for the majority spin and 5.46 eV for the minority spin, which add in squares. In these sums the two spins have 0.16 and 0.78 states per eV and atom, with root-mean-square velocities of 6.27 and 4.30 × 10⁵ m/s. With one relaxation time, the current's spin polarisation is 40%, in favour of the minority spin."]}, "run_times": {"this_property": ["r²SCAN single point with band energies, 3 runs (2 atoms, 8,192 k-points, spin-polarised): from 14 s (bands at 110 k-points) to 17 s (bands at 280 k-points) on 4 vCPUs (Intel Xeon), summing to 45 s.", "BoltzTraP2, band interpolation and Boltzmann transport, 2 runs (2 atoms, 6 bands): 11 s (280 irreducible k-points) and 12 s (110 irreducible k-points) on 4 vCPUs (AMD EPYC).", "Together these used 4.5 vCPU-minutes."]}}